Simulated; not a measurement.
{"formula": "Cs3KTe2O8", "space_group": "P-3m1", "property": "elastic stiffness", "method": {"name": "r²SCAN, from the stresses under strains of about 1% with the atoms relaxed, at 0 K", "program": "dft", "known_error": "In our tests of r²SCAN on semiconductors and insulators without moments, the bulk modulus was typically 6% from the measured one (167 crystals), and the shear modulus 4%, mostly too high (57)."}, "notes": ["The constants are the independent ones, in Voigt's notation, with x along a and y in the plane of a and b.", "The first three moduli are a polycrystal's, as Hill's means of Reuss's and Voigt's bounds, and they give the sound speeds and the Debye temperature. The hydrostatic bulk modulus is a single crystal's, in the limit of zero pressure. The minimum conductivity is Cahill's estimate of what vibrations alone would carry in the same solid fully disordered, at high temperature, and isn't the crystal's.", "An elastically stable crystal can still have unstable vibrations.", "The values leave out spin–orbit coupling.", "The remaining notes are on the crystal's structure and ground state.", "The gap in r²SCAN is typically 20 to 30% too narrow, by our tests."], "structure": {"cell": {"a": 6.557, "c": 8.414}, "sites": [["Cs", "1a", 0, 0, 0], ["Cs", "2d", "1/3", "2/3", 0.337], ["K", "1b", 0, 0, 0.5], ["Te", "2d", "1/3", "2/3", 0.7835], ["O", "2d", "1/3", "2/3", 0.9989], ["O", "6i", 0.1838, 0.8162, 0.7034]], "relaxed_in": "r²SCAN", "starting_structure": "a calculated one from the Alexandria database"}, "values": {"bulk_modulus_GPa": 23.0, "shear_modulus_GPa": 12.3, "young_modulus_GPa": 31.3, "poisson_ratio": 0.27, "elastically_stable": true, "elastic_constants_GPa": {"C11": 38.8, "C12": 14.6, "C13": 10.7, "C33": 59.2, "C44": 9.4, "C14": -0.9}, "density_g_per_cm3": 4.35, "hydrostatic_bulk_modulus_GPa": 22.7, "bulk_modulus_bounds_GPa": [22.7, 23.2], "shear_modulus_bounds_GPa": [11.7, 12.9], "universal_anisotropy_index": 0.54, "bulk_over_shear_modulus": 1.87, "young_moduli_along_x_y_z_GPa": [32.4, 32.4, 54.9], "linear_compressibilities_along_x_y_z_per_TPa": [16.5, 16.5, 10.9], "longitudinal_sound_speed_km_per_s": 3.01, "transverse_sound_speed_km_per_s": 1.68, "mean_sound_speed_km_per_s": 1.87, "debye_temperature_K": 198, "minimum_lattice_thermal_conductivity_W_per_m_K": 0.45}, "ground_state": {"method": "r²SCAN", "program": "dft", "energy_above_hull_meV_per_atom": 0, "magnetic_order": "none"}, "run_times": {"this_property": ["r²SCAN relaxation in a fixed cell for the elastic constants, 5 runs (14 atoms, 72 k-points): from 6 s (2 steps) to 23 s (5 steps) on 16 vCPUs (Intel Xeon), summing to 82 s."]}}